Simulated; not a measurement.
{"formula": "CsKS", "space_group": "Pnma", "property": "refractive index and optical absorption", "method": {"name": "r²SCAN+rVV10 by independent particles, moved to HSE06's gap, without excitons, local fields, phonons or spin–orbit coupling", "program": "dft", "known_error": "In our tests on 54 crystals with direct gaps over 1.2 eV, it missed the refractive index measured below the gap by 3% on average, while Abbe numbers were about a quarter too high, and absorption near the edge was often only half the measured."}, "notes": ["The onsets share the error of HSE06's gap. In our tests on 150 semiconductors to which it gave 1 to 4 eV, HSE06 missed the measured gap by 0.3 eV on average, and was up to about 1 eV too narrow in ionic ones.", "The remaining notes are on the crystal's structure and ground state.", "The gap in r²SCAN+rVV10 is typically 20 to 30% too narrow, by our tests."], "caution": "The crystal's structure or ground state is in some doubt; see the notes after the results.", "structure": {"cell": {"a": 8.52, "b": 5.145, "c": 9.302}, "sites": [["Cs", "4c", 0.0164, 0.25, 0.1816], ["K", "4c", 0.1483, 0.25, 0.5771], ["S", "4c", 0.2783, 0.25, 0.8945]], "relaxed_in": "r²SCAN+rVV10", "starting_structure": "a calculated one from the Alexandria database"}, "values": {"refractive_index_at_long_wavelengths": 1.9, "electronic_permittivity": 3.61, "refractive_index_at_589_nm": 1.97, "refractive_index_at_589_nm_by_polarisation": {"along a": 1.98, "along b": 1.96, "along c": 1.98}, "birefringence_at_long_wavelengths": 0.016, "birefringence_at_589_nm": 0.021, "abbe_number": 16, "onset_of_direct_absorption_at_1_per_μm_eV": 3.77, "onset_above_band_gap_eV": 0.19, "onset_of_direct_absorption_at_10_per_μm_eV": 4.3, "direct_absorption_at_589_nm_per_μm": 0, "efficiency_of_an_ideal_solar_cell_0.5_μm_thick_by_direct_absorption_percent": 0.4}, "ground_state": {"method": "r²SCAN+rVV10", "program": "dft", "energy_above_hull_meV_per_atom": 0, "magnetic_order": "none"}, "notes_on_the_results": {"notes": ["Every transition is moved up by 0.49 eV, which makes the least direct gap 3.59 eV, as in HSE06. That is also its band gap.", "The transition across r²SCAN+rVV10's least direct gap, at Γ, is forbidden or nearly so: its Kane energy 2|p|²/m is under 0.01 eV. The first transition at that point whose mean Kane energy is 1 eV or more lies 0.12 eV higher.", "Some polarisation reaches 1 per μm at 3.72 eV, and at 3.84 eV all of them do, a spread of 0.12 eV. By axis, it is first reached at 3.72 eV along a, 3.80 eV along b and 3.84 eV along c.", "Up to 11 eV, the mean ε₂, smoothed by 0.1 eV, has peaks of 5.3 at 5.7 eV and 1.6 at 10.5 eV.", "The remaining notes are on the crystal's structure and ground state.", "Learned potentials relaxed some other structures of this formula and put them higher, and DFT didn't calculate them, so one may still be lower."]}, "run_times": {"this_property": ["HSE06 single point with band energies (12 atoms, 18 k-points, bands at 8 k-points): 12 s on 16 vCPUs (AMD EPYC).", "r²SCAN+rVV10 single point with independent-particle optics (12 atoms, 54 k-points, 118 bands, k·p interpolation between the k-points): 33 s on 4 vCPUs (AMD EPYC).", "r²SCAN+rVV10 single point with independent-particle optics (12 atoms, 54 k-points, 1 k-point for the optics, 29 empty bands): 20 s on 4 vCPUs (AMD EPYC).", "Together these used 6.7 vCPU-minutes."]}}